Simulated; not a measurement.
{"material": "amorphous Hf₆₇Mg₃₃ oxide", "nominal_atomic_percent": {"Hf": 25.09, "Mg": 12.36, "O": 62.55}, "how_its_cells_were_made": "The learned potential PET-MAD-S 1.6 cooled 6 melts of about 100 atoms (starting temperature 4100 to 4500 K) at 93 to 290 K/ps, with its pressure corrected to DFT's, to 45% of their starting temperature, and then to 300 K in a few ps. VASP, in r²SCAN+rVV10 without spin, then relaxed each glass's atoms and volume at 0 K. Springs kept the hot anions from pairing. So fast a quench leaves more disorder than a real glass has, and the composition may really crystallise or unmix.", "cell": "Number 4 of 6. One cell's values scatter about the glass's.", "atoms_in_the_cell": {"Hf": 25, "Mg": 12, "O": 62}, "structure": {"method": "A learned potential's quench, last relaxed in r²SCAN+rVV10 by our DFT code.", "cubic_cell_side_angstrom": 10.62, "positions_angstrom": {"Hf": [[3.09, 4.41, 4.39], [7.64, 2.84, 1.3], [5.95, 2.51, 3.93], [7.28, 5.45, 8.85], [4.92, 7.09, 5.97], [5.42, 8.48, 9.62], [3.01, 1.76, 6.45], [0.26, 7.6, 2.39], [0.69, 6.86, 8.85], [2.52, 9.25, 7.43], [5.48, 9.95, 2.07], [0.34, 3.62, 6.65], [7.82, 7.95, 3.12], [5.75, 0.26, 6.86], [7.99, 5.56, 5.58], [0.23, 6.69, 5.58], [10.21, 0.24, 1.42], [4.32, 6.99, 2.31], [2.52, 9.06, 4.01], [9.69, 5.36, 0.69], [2.36, 9.89, 0.09], [7.73, 0.2, 9.79], [3.65, 4.59, 8.4], [4.53, 1.43, 9.67], [7.91, 8.44, 6.77]], "Mg": [[3.16, 1.53, 2.46], [9.96, 0.64, 7.08], [1.37, 2.55, 9.65], [7.85, 2.54, 6.45], [8.25, 0.23, 4.29], [8.9, 2.85, 9.07], [8.4, 8.02, 10.38], [4.87, 4.11, 0.55], [9.14, 3.13, 3.93], [0.7, 1.21, 4.56], [0.68, 3.5, 2.14], [1.99, 5.54, 0.65]], "O": [[0.93, 7.96, 7.09], [0.57, 4.03, 0.15], [1.66, 2.82, 5.28], [1.37, 0.31, 6.55], [6.67, 9.61, 0.43], [2.29, 3.19, 7.75], [5.93, 3.59, 2.13], [4.08, 5.37, 6.64], [6.65, 7.01, 9.96], [10.53, 2.35, 8.2], [3.92, 10.58, 6.26], [3.85, 5.58, 1.08], [9.34, 9.78, 10.53], [9.12, 6.86, 6.73], [3.01, 0.22, 8.89], [0.6, 6.93, 0.29], [9.82, 4.63, 5.26], [8.93, 1.6, 0.24], [5.72, 10.44, 8.87], [4.76, 2.02, 7.67], [6.21, 7.55, 2.05], [2.61, 3.43, 2.7], [0.52, 5.54, 2.28], [0.72, 8.24, 4.33], [8.02, 1.25, 8.04], [9.64, 1.97, 5.57], [5.01, 1.05, 3.01], [4.35, 8.9, 3.28], [8.92, 7.14, 1.51], [4.26, 2.84, 5.07], [7.78, 1.8, 3.05], [1.7, 8.69, 9.26], [8.11, 4.19, 10.35], [10.52, 1.79, 2.84], [2.37, 7.49, 2.6], [7.29, 3.81, 4.88], [6.62, 6.37, 7.13], [0.5, 5.39, 7.47], [3.2, 8.19, 5.69], [1.2, 0.97, 0.29], [9.04, 4.03, 2.15], [4.1, 8.58, 0.5], [9.4, 9.48, 2.79], [6.93, 9.73, 3.42], [4.4, 5.98, 4.09], [1.09, 9.41, 1.61], [4.24, 8.08, 8.04], [2.27, 0.38, 3.78], [6.83, 7.09, 4.8], [7.8, 9.0, 8.63], [6.03, 8.98, 6.33], [5.49, 4.61, 9.28], [3.9, 0.5, 0.83], [1.68, 5.48, 5.08], [9.24, 6.37, 9.44], [6.35, 1.82, 10.54], [9.26, 6.83, 4.13], [3.47, 3.08, 10.1], [8.9, 9.9, 5.97], [6.73, 1.25, 5.44], [8.22, 4.14, 7.52], [2.42, 5.83, 9.26]]}}, "density": {"method": "The volume that VASP's r²SCAN+rVV10 gave after the learned potential's quench.", "known_error": "It was 4% from the measured density (root mean square) in 45 oxide glasses and dense films.", "g_per_cm3": 7.96}, "thermal_conductivity": {"method": "Calculated by the harmonic theory of Allen and Feldman, in r²SCAN+rVV10 without spin, by our plane-wave PAW DFT code. That relaxed the cell's atoms again at its volume, to 0.003 eV/Å, and found its force constants by perturbation theory, at 500 eV and Γ. They were interpolated to 4×4×4 wavevectors, with the long-ranged forces of the Born charges. A mode's diffusivity sums its couplings to the others by the heat flux, and we gave that sum's delta function a Gaussian's standard deviation of 1.2 meV, which is four spacings of the lower half of the modes. The modes have Bose–Einstein statistics, and the structure is frozen at every temperature. Anharmonicity, the long free paths of sound waves, any electrons' heat and a film's interfaces are left out.", "known_error": "It usually reads low, and it failed its check on films. For about 55 bulk oxide glasses at room temperature, it gave a median 0.8 of the measured value, and 0.65 to 1.1 for eight in ten. About a quarter of those were measured as diffusivities, which we multiplied by our own heat capacities. For 19 oxide and nitride films the median was 0.8 too, but that range was 0.5 to 1.6, and it predicted the changes between one laboratory's films no better than assuming none. In–Zn and In–Ga–Zn oxides read 0.45 to 0.75, and no oxide of Hf or Zr could be checked. Other temperatures are nearly unchecked, and the cold values can be much lower still, as Si₃N₄'s was at 100 K.", "cautions": ["Some of these results are doubtful; see the notes after them."], "at_300_k_w_per_m_k": 0.857, "along_x_y_and_z_at_300_k_w_per_m_k": [0.925, 0.818, 0.827], "by_temperature_w_per_m_k": {"100 K": 0.416, "150 K": 0.581, "200 K": 0.705, "250 K": 0.794, "300 K": 0.857, "400 K": 0.934, "500 K": 0.977, "600 K": 1.0}, "notes_on_the_results": {"cautions": ["In this cell, some interpolated modes away from Γ are imaginary, and are left out."]}}, "dielectric_response": {"method": "Perturbation theory in r²SCAN+rVV10 by our DFT code, on a shifted 2×2×2 mesh, with the ions' part from the harmonic modes at Γ. One soft mode can dominate that part in a cell.", "known_error": "These weren't themselves checked against measurements. In 356 oxide cells both constants were a median 2% above those of a method in VASP, whose static constant erred by about 25% against measured oxides. That one was 1.6 to 1.8 times too high for five of nine films with much La or Zr, and only 0.4 to 0.6 of the four highest measured constants, those of Nb₂O₅, SrTa₂O₆, LaLuO₃ and a bismuth borate.", "electronic_dielectric_constant": 3.99, "static_dielectric_constant": 18.5, "mean_born_charges_e": {"Hf": 4.82, "Mg": 2.17, "O": -2.36}}, "notes_on_the_results": {"remarks": ["2 of the 6 melts showed Bragg peaks at first, and ended amorphous only when cooled again, faster."]}, "run_times": ["r²SCAN+rVV10 relaxation, perturbation theory with a field and Allen–Feldman sums in our DFT code (99 atoms): 633 s on 16 vCPUs (AMD EPYC)."]}